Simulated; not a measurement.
{"formula": "Sr2YMoO6", "space_group": "C2/m", "property": "electric field gradients and quadrupole couplings", "method": {"name": "r²SCAN+U (U = 2.7 eV on Mo)", "program": "dft", "known_error": "In our tests on 74 crystals, none a known magnet or with a U, 83 quadrupole couplings lay typically 10% from the measured ones, but small ones can be far off, and in four salts with nearly degenerate d orbitals Fe's Mössbauer splittings were mostly 1.6 to 3 times too large."}, "notes": ["The gradients are for atoms at rest. Vzz is the tensor's principal value of largest size. A coupling is the size of eQVzz/h, for the isotope's tabulated quadrupole moment Q (Stone, IAEA, INDC(NDS)-0833, 2021). A site's number counts its element's sites in the structure's order.", "The gradients are those of the magnetic state, whose order, uneven filling of the orbitals or slight distortion can give a site a gradient or an asymmetry that the structure's symmetry forbids. Where it makes a site's atoms differ, the largest is given. An NQR line leaves out the hyperfine field of that order, which would split it.", "The remaining notes are on the crystal's structure and ground state.", "The gap in r²SCAN+U may be too narrow, but a U on Mo or W can also open a gap in a crystal that is really a metal.", "r²SCAN+U can choose the wrong magnetic order, or give one to a crystal that really has none.", "A U can give moments to a compound with one d electron that really has none, as it does the metal SrVO₃, and VO₂, whose ions really pair."], "caution": "Some of these results are doubtful; see the notes after them.", "structure": {"cell": {"a": 9.956, "b": 5.865, "c": 5.883, "beta": 125.62}, "sites": [["Sr", "4i", 0.2477, 0, 0.7316], ["Y", "2a", 0, 0, 0], ["Mo", "2d", 0, 0.5, 0.5], ["O", "4i", 0.2726, 0, 0.1864], ["O", "8j", 0.049, 0.2604, 0.3128]], "relaxed_in": "r²SCAN+U (U = 2.7 eV on Mo)", "starting_structure": "a calculated one, made by putting other elements into a structure from the Materials Project or the Crystallography Open Database and relaxing it with the learned potential PET-OMat"}, "values": {"sites": {"Sr": {"Vzz_1e21_V_per_m2": -3.45, "asymmetry": 0.08, "isotope": "87Sr", "quadrupole_coupling_size_MHz": 25.4, "highest_NQR_line_MHz": 4.24}, "Y": {"Vzz_1e21_V_per_m2": 4.26, "asymmetry": 0.9}, "Mo": {"Vzz_1e21_V_per_m2": 7.16, "asymmetry": 0.17, "isotope": "95Mo", "quadrupole_coupling_size_MHz": 3.81, "highest_NQR_line_MHz": 1.14}, "O1": {"Vzz_1e21_V_per_m2": 0.94, "asymmetry": 0.97, "isotope": "17O", "quadrupole_coupling_size_MHz": 0.583, "highest_NQR_line_MHz": 0.155}, "O2": {"Vzz_1e21_V_per_m2": 2.1, "asymmetry": 0.96, "Vzz_axis": "at 13° to its shortest bond (to Mo)", "isotope": "17O", "quadrupole_coupling_size_MHz": 1.3, "highest_NQR_line_MHz": 0.346}}}, "ground_state": {"method": "r²SCAN+U", "program": "dft", "energy_above_hull_meV_per_atom": 0, "magnetic_order": "antiferromagnetic"}, "notes_on_the_results": {"notes": ["By Löwdin's projections, O1's p orbital along the axis of Vzz holds 1.65 electrons, and the two across it 1.65 each on average; O2's p orbital along the axis of Vzz holds 1.62 electrons, and the two across it 1.69 each on average. These counts move charge from anions to cations, so they compare only between sites with like neighbours, and to about 0.03 electron. In our tests an imbalance of under 0.2 electron followed the gradient poorly.", "Where the asymmetry is near 1, Vzz's sign and axis say little.", "The remaining notes are on the crystal's structure and ground state.", "The electrons with a U may settle in several states, and this is the lowest that a search found in this cell."]}, "run_times": {"this_property": ["r²SCAN+U single point with electric field gradients (20 atoms, 150 k-points, spin-polarised): 46 s on 16 vCPUs (AMD EPYC).", "r²SCAN+U single point (20 atoms, 150 k-points, spin-polarised): 64 s on 16 vCPUs (AMD EPYC).", "Together these used 29 vCPU-minutes."]}}